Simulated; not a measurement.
{"material": "Ni₂Si on diamond(001)", "family": "contacts to diamond", "design": {"semiconductor": "diamond", "face": "(001)", "contact": "Ni2Si", "termination": null}, "name": "Ni₂Si on diamond(001)", "semiconductor": "diamond", "semiconductor_face": "(001)", "contact": "Ni2Si", "contact_structure": "Co₂Si type", "contact_space_group": "Pnma", "spin": "none, so any magnetic order is left out", "terminating_element": null, "segregated_element": null, "method": "Periodic cells of alternating semiconductor and contact, each with two interfaces and its own orientation of the contact, which takes the strain. The learned potential PET-MAD chose each cell's endings and arrangement. Our DFT code then relaxed all but the semiconductor's middle in r²SCAN (PAW, 480 eV). A barrier joins r²SCAN's Fermi level to the bulk's HSE06 band edges through the electrostatic potential in that middle, with spin–orbit coupling in the valence edge. It and the interface energy are means of the cell's two interfaces. The interface energy is against the bulk semiconductor and the strained contact, whose strain energy is the learned potential's, at the chemical potentials given, which are in the middle of any range that is left free, and against the pure element for any added atoms. That with no reservoir has each cell at the potentials that favour it least, of those that the two crystals allow. A relaxation has settled once its forces are under 0.12 eV/Å and the next step promises under 0.03 eV, or once they are under 0.35 eV/Å and two steps have gained under 0.03 eV.", "check_against_measurements": {"summary": "This method failed its comparison with measurements on such contacts. Against published hole barriers of 38 contacts on bare or terminated diamond, it was 0.62 eV off (root mean square), and 0.31 eV too high on average. The difference between two contacts or terminations was 0.66 eV off, which ties with the 0.67 eV of predicting none. Compounds and interface energies are unchecked. That comparison came before terminated faces were made to keep their order, and a rerun of most of those cases was no better. The calculated gap is 5.30 eV, against a measured 5.47 (as quoted by Baumann and Nemanich, Journal of Applied Physics 83, 2072, 1998). So these values are this method's, and aren't known to be a real contact's.", "properties": {}}, "notes": ["every interface is clean and at 0 K; the search lets the outer 3 to 4 Å of each crystal mix, which for a reactive metal can take up most or all of the contact, as that may be only 11 Å thick", "the search is short and can miss the lowest arrangement, and the barriers have no image lowering or band bending", "the k-mesh is shifted to leave out the zone's centre, so states at a band's very edge aren't sampled; a negative barrier means that the Fermi level lies in the band, and its size is rough", "VASP supplied the band edges' small steps from the k-mesh to the true extrema, and the spin–orbit shift"], "electron_barrier_eV": 4.59, "hole_barrier_eV": 0.71, "hse06_band_gap_eV": 5.3, "interface_energy_J_per_m2": 4.21, "interface_energy_with_no_reservoir_J_per_m2": 4.49, "values_are": "means over the cells", "cells_without_a_result": 0, "barrier_standard_error_eV": 0.08, "barrier_standard_error_is": "from the 0.14 eV by which such a contact's cells usually scatter", "chemical_potentials_against_the_elements_eV": {"C": 0.0, "Ni": -0.4, "Si": -0.79}, "cells": [{"contact_face": "(100)", "contact_strains_percent": [1.6, -3.7], "area_angstrom2": 50.7, "formula": "C163Ni44Si20", "electron_barrier_eV": 4.48, "hole_barrier_eV": 0.81, "interface_energy_J_per_m2": 4.27, "rough_electron_barriers_at_the_semiconductors_upper_and_lower_faces_from_the_field_in_its_middle_eV": [4.55, 4.42], "k_mesh": [4, 4, 1], "largest_force_eV_per_angstrom": 0.315, "relaxation_settled": true, "thickest_mixed_layer_angstrom": 0.0, "contact_atoms": 64, "contact_atoms_over_3.6_angstrom_from_the_semiconductors": 36, "structure_from_the_learned_potential": {"lattice_angstrom": [[5.035, 5.035, 0.0], [-5.035, 5.035, 0.0], [-1.304, 0.053, 32.398]], "species": ["Ni", "Ni", "Ni", "Ni", "Ni", "Ni", "Si", "Si", "Si", "Si", "Ni", "Ni", "Ni", "Ni", "Ni", "Ni", "C", "C", "C", "C", "C", "C", "C", "C", "C", "C", "C", "C", "C", "C", "C", "C", "C", "C", "C", "C", "C", "C", "C", "C", "C", "C", "C", "C", "C", "C", "C", "C", "C", "C", "C", "C", "C", "C", "C", "C", "C", "C", "C", "C", "C", "C", "C", "C", "C", "C", "C", "C", "C", "C", "C", "C", "C", "C", "C", "C", "C", "C", "C", "C", "C", "C", "C", "C", "C", "C", "C", "C", "C", "C", "C", "C", "C", "C", "C", "C", "C", "C", "C", "C", "C", "C", "C", "C", "C", "C", "C", "C", "C", "C", "C", "C", "C", "C", "C", "C", "C", "C", "C", "C", "C", "C", "C", "C", "C", "C", "C", "C", "C", "C", "C", "C", "C", "C", "C", "C", "C", "C", "C", "C", "C", "C", "C", "C", "C", "C", "C", "C", "C", "C", "C", "C", "C", "C", "C", "C", "C", "C", "C", "C", "C", "C", "C", "C", "C", "C", "C", "C", "C", "C", "C", "C", "C", "C", "C", "C", "C", "C", "C", "Ni", "Ni", "Ni", "Ni", "Ni", "Ni", "Si", "Si", "Si", "Si", "Ni", "Ni", "Ni", "Ni", "Ni", "Ni", "Ni", "Ni", "Si", "Si", "Si", "Si", "Ni", "Ni", "Ni", "Ni", "Ni", "Ni", "Ni", "Ni", "Si", "Si", "Si", "Si", "Ni", "Ni", "Ni", "Ni", "Ni", "Ni", "Ni", "Ni", "Si", "Si", "Si", "Si", "Ni", "Ni"], "cartesian_positions_angstrom": [[0.043, 2.582, -12.073], [-2.507, 5.071, -12.049], [-0.256, 9.774, -11.507], [2.548, 7.559, -11.278], [2.707, 2.762, -11.371], [-0.037, 5.042, -11.168], [2.467, 5.097, -10.911], [-0.042, 7.419, -10.883], [1.19, 1.241, -10.625], [-1.272, 3.778, -9.548], [-3.743, 3.727, -9.451], [-1.059, 1.232, -9.446], [1.22, 3.829, -9.425], [1.275, 6.305, -9.424], [-1.565, 6.313, -9.422], [3.781, 3.786, -9.407], [-3.729, 6.289, -8.812], [1.262, 2.503, -7.99], [1.278, 7.56, -7.995], [1.24, 5.044, -7.993], [-1.234, 2.525, -7.995], [-3.768, 5.048, -7.986], [3.798, 5.03, -7.983], [-1.291, 7.572, -7.982], [-1.287, 5.033, -7.984], [-0.002, 7.555, -7.157], [2.518, 5.057, -7.148], [-2.504, 2.532, -7.157], [0.002, 2.529, -7.135], [-0.013, 5.028, -7.154], [0.003, -0.011, -7.13], [-2.516, 5.016, -7.12], [2.512, 2.532, -7.116], [0.0, 8.81, -6.228], [0.01, 3.774, -6.228], [-0.01, 6.294, -6.242], [2.524, 6.31, -6.231], [2.524, 3.789, -6.232], [-2.517, 6.295, -6.213], [0.001, 1.255, -6.223], [-2.517, 3.776, -6.215], [1.254, 6.294, -5.356], [1.256, 8.807, -5.337], [3.778, 3.778, -5.344], [-1.251, 3.779, -5.344], [-1.252, 1.259, -5.34], [1.266, 3.785, -5.347], [-1.261, 6.299, -5.342], [-3.777, 6.297, -5.337], [-1.258, 7.557, -4.449], [1.258, 5.037, -4.45], [1.258, 7.548, -4.449], [-1.258, 2.522, -4.45], [3.777, 5.034, -4.45], [1.261, 2.525, -4.45], [-3.777, 5.038, -4.448], [-1.26, 5.04, -4.45], [0.0, 0.0, -3.561], [0.0, 2.518, -3.561], [-2.518, 2.518, -3.561], [-2.518, 5.036, -3.561], [2.518, 2.518, -3.561], [2.518, 5.036, -3.561], [0.0, 5.036, -3.561], [0.0, 7.553, -3.561], [0.0, 1.259, -2.67], [0.0, 3.777, -2.67], [-2.518, 3.777, -2.67], [-2.518, 6.294, -2.67], [2.518, 3.777, -2.67], [2.518, 6.294, -2.67], [0.0, 6.294, -2.67], [0.0, 8.812, -2.67], [-3.777, 3.777, -1.78], [1.259, 1.259, -1.78], [-1.259, 1.259, -1.78], [-1.259, 3.777, -1.78], [-1.259, 6.294, -1.78], [3.777, 3.777, -1.78], [1.259, 3.777, -1.78], [1.259, 6.294, -1.78], [-3.777, 5.036, -0.89], [1.259, 2.518, -0.89], [-1.259, 2.518, -0.89], [-1.259, 5.036, -0.89], [-1.259, 7.553, -0.89], [3.777, 5.036, -0.89], [1.259, 5.036, -0.89], [1.259, 7.553, -0.89], [-2.518, 2.518, 0.0], [-2.518, 5.036, 0.0], [0.0, 0.0, 0.0], [0.0, 2.518, 0.0], [0.0, 5.036, 0.0], [0.0, 7.553, 0.0], [2.518, 2.518, 0.0], [2.518, 5.036, 0.0], [-2.518, 3.777, 0.89], [-2.518, 6.294, 0.89], [0.0, 1.259, 0.89], [0.0, 3.777, 0.89], [0.0, 6.294, 0.89], [0.0, 8.812, 0.89], [2.518, 3.777, 0.89], [2.518, 6.294, 0.89], [-1.259, 1.259, 1.78], [-1.259, 3.777, 1.78], [-3.777, 3.777, 1.78], [1.259, 1.259, 1.78], [1.259, 3.777, 1.78], [1.259, 6.294, 1.78], [-1.259, 6.294, 1.78], [3.777, 3.777, 1.78], [-1.259, 2.518, 2.67], [-1.259, 5.036, 2.67], [-3.777, 5.036, 2.67], [1.259, 2.518, 2.67], [1.259, 5.036, 2.67], [1.259, 7.553, 2.67], [-1.259, 7.553, 2.67], [3.777, 5.036, 2.67], [0.0, 0.0, 3.561], [0.0, 2.518, 3.561], [-2.518, 2.518, 3.561], [-2.518, 5.036, 3.561], [2.518, 2.518, 3.561], [2.518, 5.036, 3.561], [0.0, 5.036, 3.561], [0.0, 7.553, 3.561], [-2.526, 3.777, 4.447], [0.001, 6.293, 4.446], [0.0, 3.776, 4.448], [-2.522, 6.295, 4.445], [-0.003, 1.26, 4.447], [2.514, 6.293, 4.448], [2.515, 3.777, 4.449], [0.005, 8.81, 4.446], [1.258, 6.295, 5.338], [-1.262, 3.786, 5.329], [1.257, 3.781, 5.339], [1.256, 8.817, 5.345], [-1.26, 6.292, 5.329], [-1.263, 1.268, 5.336], [1.255, 1.267, 5.334], [3.78, 3.773, 5.332], [1.253, 5.034, 6.226], [1.258, 2.518, 6.228], [-1.263, 7.546, 6.225], [-1.266, 5.036, 6.225], [1.247, 7.558, 6.228], [-3.776, 5.05, 6.231], [3.771, 5.04, 6.215], [-1.268, 2.534, 6.222], [-0.003, 7.563, 7.117], [2.513, 2.518, 7.112], [-0.012, 0.019, 7.107], [-0.008, 5.027, 7.104], [2.518, 5.04, 7.101], [-2.528, 2.533, 7.108], [-0.008, 2.528, 7.116], [-2.516, 5.041, 7.123], [-0.005, 6.272, 7.999], [-0.01, 8.854, 8.007], [2.504, 6.326, 8.0], [2.515, 3.764, 8.008], [-2.513, 6.292, 8.029], [0.002, 3.776, 8.03], [-0.002, 1.273, 8.036], [-2.526, 3.787, 8.034], [-3.81, 3.82, 8.864], [-1.294, 1.304, 8.859], [-3.766, 6.289, 8.879], [1.25, 6.264, 8.872], [-1.253, 3.767, 8.877], [-1.263, 8.785, 8.876], [-1.24, 6.301, 8.892], [1.273, 3.789, 8.895], [1.404, 5.032, 9.71], [-1.114, 7.548, 9.706], [0.962, 7.612, 10.269], [3.481, 5.096, 10.268], [-1.314, 2.531, 10.318], [-3.832, 5.05, 10.318], [1.3, 2.452, 10.348], [-1.219, 4.967, 10.346], [-1.446, 7.525, 11.496], [1.071, 5.008, 11.498], [-0.139, 1.21, 11.785], [-2.657, 3.726, 11.784], [0.083, 9.025, 12.289], [2.602, 6.507, 12.289], [-2.862, 6.029, 12.46], [-0.346, 3.514, 12.46], [-0.036, 6.4, 12.984], [2.484, 3.884, 12.984], [-3.238, 3.175, 13.921], [-0.721, 0.656, 13.921], [-1.574, 4.829, 13.998], [0.941, 2.31, 13.996], [2.154, 6.043, 14.456], [-0.37, 8.569, 14.456], [0.57, 4.457, 14.663], [-1.955, 6.982, 14.661], [-1.175, 2.711, 15.161], [-3.698, 5.237, 15.159], [0.384, 6.798, 15.663], [2.899, 4.275, 15.702], [-1.37, 5.041, 16.283], [1.136, 2.512, 16.298], [-3.015, 3.397, 16.387], [-0.495, 0.877, 16.418], [0.768, 4.644, 16.966], [-1.766, 7.179, 16.961], [2.394, 6.287, 17.083], [-0.122, 8.804, 17.09], [-0.885, 3.031, 17.679], [-3.381, 5.527, 17.683], [0.058, 6.471, 18.15], [2.584, 3.956, 18.248], [-3.231, 3.175, 18.667], [-0.718, 0.649, 18.706], [-1.685, 4.728, 19.04], [0.864, 2.245, 18.925], [2.16, 6.129, 19.419], [-0.277, 8.538, 19.435], [0.489, 4.446, 19.443], [-1.977, 6.893, 19.435]]}, "structure_relaxed_in_r2scan": {"lattice_angstrom": [[5.035, 5.035, 0.0], [-5.035, 5.035, 0.0], [-1.19, 0.097, 32.379]], "species": ["Ni", "Ni", "Ni", "Ni", "Ni", "Ni", "Si", "Si", "Si", "Si", "Ni", "Ni", "Ni", "Ni", "Ni", "Ni", "C", "C", "C", "C", "C", "C", "C", "C", "C", "C", "C", "C", "C", "C", "C", "C", "C", "C", "C", "C", "C", "C", "C", "C", "C", "C", "C", "C", "C", "C", "C", "C", "C", "C", "C", "C", "C", "C", "C", "C", "C", "C", "C", "C", "C", "C", "C", "C", "C", "C", "C", "C", "C", "C", "C", "C", "C", "C", "C", "C", "C", "C", "C", "C", "C", "C", "C", "C", "C", "C", "C", "C", "C", "C", "C", "C", "C", "C", "C", "C", "C", "C", "C", "C", "C", "C", "C", "C", "C", "C", "C", "C", "C", "C", "C", "C", "C", "C", "C", "C", "C", "C", "C", "C", "C", "C", "C", "C", "C", "C", "C", "C", "C", "C", "C", "C", "C", "C", "C", "C", "C", "C", "C", "C", "C", "C", "C", "C", "C", "C", "C", "C", "C", "C", "C", "C", "C", "C", "C", "C", "C", "C", "C", "C", "C", "C", "C", "C", "C", "C", "C", "C", "C", "C", "C", "C", "C", "C", "C", "C", "C", "C", "C", "Ni", "Ni", "Ni", "Ni", "Ni", "Ni", "Si", "Si", "Si", "Si", "Ni", "Ni", "Ni", "Ni", "Ni", "Ni", "Ni", "Ni", "Si", "Si", "Si", "Si", "Ni", "Ni", "Ni", "Ni", "Ni", "Ni", "Ni", "Ni", "Si", "Si", "Si", "Si", "Ni", "Ni", "Ni", "Ni", "Ni", "Ni", "Ni", "Ni", "Si", "Si", "Si", "Si", "Ni", "Ni"], "cartesian_positions_angstrom": [[-0.038, 2.581, -11.97], [-2.504, 5.044, -11.986], [-0.306, 9.769, -11.509], [2.452, 7.472, -11.328], [2.752, 2.75, -11.324], [-0.013, 5.092, -11.172], [2.456, 5.07, -10.877], [-0.01, 7.409, -10.848], [1.188, 1.239, -10.616], [-1.291, 3.764, -9.65], [-3.719, 3.712, -9.482], [-1.039, 1.28, -9.481], [1.182, 3.826, -9.455], [1.32, 6.3, -9.414], [-1.564, 6.247, -9.451], [3.801, 3.781, -9.389], [-3.739, 6.281, -8.8], [1.262, 2.503, -7.996], [1.273, 7.561, -7.99], [1.243, 5.036, -7.993], [-1.235, 2.556, -7.983], [-3.767, 5.034, -7.991], [3.795, 5.028, -7.989], [-1.28, 7.568, -7.99], [-1.283, 4.997, -7.968], [-0.003, 7.548, -7.158], [2.519, 5.041, -7.153], [-2.508, 2.533, -7.154], [0.006, 2.532, -7.125], [-0.008, 5.028, -7.149], [0.002, -0.006, -7.133], [-2.52, 5.001, -7.117], [2.519, 2.52, -7.127], [-0.011, 8.809, -6.234], [0.001, 3.779, -6.22], [-0.003, 6.298, -6.232], [2.524, 6.299, -6.238], [2.523, 3.777, -6.234], [-2.515, 6.288, -6.227], [0.002, 1.254, -6.224], [-2.519, 3.765, -6.212], [1.263, 6.294, -5.352], [1.251, 8.809, -5.344], [3.774, 3.776, -5.344], [-1.26, 3.773, -5.337], [-1.257, 1.258, -5.345], [1.264, 3.78, -5.345], [-1.261, 6.293, -5.342], [-3.772, 6.294, -5.342], [-1.258, 7.555, -4.45], [1.26, 5.037, -4.454], [1.257, 7.553, -4.455], [-1.259, 2.516, -4.449], [3.777, 5.033, -4.451], [1.259, 2.518, -4.451], [-3.779, 5.034, -4.45], [-1.257, 5.033, -4.449], [0.0, 0.0, -3.561], [0.0, 2.518, -3.561], [-2.518, 2.518, -3.561], [-2.518, 5.036, -3.561], [2.518, 2.518, -3.561], [2.518, 5.036, -3.561], [0.0, 5.036, -3.561], [0.0, 7.553, -3.561], [0.0, 1.259, -2.67], [0.0, 3.777, -2.67], [-2.518, 3.777, -2.67], [-2.518, 6.294, -2.67], [2.518, 3.777, -2.67], [2.518, 6.294, -2.67], [0.0, 6.294, -2.67], [0.0, 8.812, -2.67], [-3.777, 3.777, -1.78], [1.259, 1.259, -1.78], [-1.259, 1.259, -1.78], [-1.259, 3.777, -1.78], [-1.259, 6.294, -1.78], [3.777, 3.777, -1.78], [1.259, 3.777, -1.78], [1.259, 6.294, -1.78], [-3.777, 5.036, -0.89], [1.259, 2.518, -0.89], [-1.259, 2.518, -0.89], [-1.259, 5.036, -0.89], [-1.259, 7.553, -0.89], [3.777, 5.036, -0.89], [1.259, 5.036, -0.89], [1.259, 7.553, -0.89], [-2.518, 2.518, 0.0], [-2.518, 5.036, 0.0], [0.0, 0.0, 0.0], [0.0, 2.518, 0.0], [0.0, 5.036, 0.0], [0.0, 7.553, 0.0], [2.518, 2.518, 0.0], [2.518, 5.036, 0.0], [-2.518, 3.777, 0.89], [-2.518, 6.294, 0.89], [0.0, 1.259, 0.89], [0.0, 3.777, 0.89], [0.0, 6.294, 0.89], [0.0, 8.812, 0.89], [2.518, 3.777, 0.89], [2.518, 6.294, 0.89], [-1.259, 1.259, 1.78], [-1.259, 3.777, 1.78], [-3.777, 3.777, 1.78], [1.259, 1.259, 1.78], [1.259, 3.777, 1.78], [1.259, 6.294, 1.78], [-1.259, 6.294, 1.78], [3.777, 3.777, 1.78], [-1.259, 2.518, 2.67], [-1.259, 5.036, 2.67], [-3.777, 5.036, 2.67], [1.259, 2.518, 2.67], [1.259, 5.036, 2.67], [1.259, 7.553, 2.67], [-1.259, 7.553, 2.67], [3.777, 5.036, 2.67], [0.0, 0.0, 3.561], [0.0, 2.518, 3.561], [-2.518, 2.518, 3.561], [-2.518, 5.036, 3.561], [2.518, 2.518, 3.561], [2.518, 5.036, 3.561], [0.0, 5.036, 3.561], [0.0, 7.553, 3.561], [-2.52, 3.775, 4.45], [0.008, 6.295, 4.449], [0.005, 3.776, 4.448], [-2.513, 6.294, 4.448], [0.001, 1.258, 4.452], [2.52, 6.295, 4.449], [2.523, 3.777, 4.448], [-0.001, 8.812, 4.451], [1.265, 6.293, 5.339], [-1.257, 3.778, 5.334], [1.265, 3.772, 5.337], [1.258, 8.818, 5.338], [-1.252, 6.293, 5.334], [-1.259, 1.254, 5.337], [1.263, 1.259, 5.336], [3.778, 3.775, 5.34], [1.262, 5.032, 6.228], [1.261, 2.511, 6.235], [-1.256, 7.55, 6.228], [-1.259, 5.032, 6.232], [1.255, 7.56, 6.227], [-3.779, 5.038, 6.232], [3.773, 5.036, 6.232], [-1.26, 2.516, 6.225], [-0.0, 7.552, 7.117], [2.526, 2.514, 7.115], [-0.002, 0.004, 7.119], [0.006, 5.03, 7.113], [2.515, 5.039, 7.118], [-2.519, 2.521, 7.117], [-0.006, 2.51, 7.118], [-2.522, 5.025, 7.12], [-0.002, 6.285, 8.008], [-0.013, 8.828, 8.025], [2.512, 6.312, 8.028], [2.517, 3.77, 8.005], [-2.515, 6.28, 8.018], [0.004, 3.761, 8.019], [0.0, 1.258, 8.049], [-2.52, 3.772, 8.053], [-3.805, 3.798, 8.88], [-1.28, 1.28, 8.882], [-3.756, 6.284, 8.877], [1.245, 6.282, 8.891], [-1.237, 3.766, 8.877], [-1.275, 8.797, 8.894], [-1.25, 6.292, 8.887], [1.271, 3.778, 8.886], [1.294, 5.025, 9.702], [-1.224, 7.54, 9.702], [0.951, 7.613, 10.343], [3.471, 5.096, 10.342], [-1.211, 2.522, 10.313], [-3.73, 5.042, 10.312], [1.475, 2.445, 10.367], [-1.043, 4.961, 10.368], [-1.355, 7.537, 11.525], [1.163, 5.022, 11.524], [-0.044, 1.218, 11.714], [-2.562, 3.737, 11.714], [0.187, 9.062, 12.268], [2.704, 6.548, 12.265], [-2.825, 6.029, 12.496], [-0.306, 3.512, 12.496], [0.014, 6.394, 12.974], [2.534, 3.879, 12.976], [-3.149, 3.196, 13.905], [-0.632, 0.679, 13.903], [-1.498, 4.854, 14.032], [1.02, 2.337, 14.031], [2.217, 6.047, 14.384], [-0.302, 8.572, 14.39], [0.643, 4.478, 14.684], [-1.876, 7.001, 14.683], [-1.113, 2.713, 15.16], [-3.632, 5.241, 15.153], [0.491, 6.843, 15.648], [3.005, 4.323, 15.676], [-1.275, 5.076, 16.315], [1.238, 2.555, 16.322], [-2.916, 3.443, 16.409], [-0.394, 0.919, 16.432], [0.867, 4.69, 16.96], [-1.66, 7.222, 16.958], [2.494, 6.332, 17.056], [-0.026, 8.845, 17.066], [-0.774, 3.069, 17.705], [-3.284, 5.58, 17.7], [0.142, 6.486, 18.171], [2.665, 3.986, 18.241], [-3.142, 3.22, 18.674], [-0.626, 0.69, 18.7], [-1.585, 4.768, 19.049], [0.937, 2.255, 19.004], [2.265, 6.168, 19.376], [-0.184, 8.603, 19.404], [0.596, 4.457, 19.447], [-1.882, 6.948, 19.424]]}}, {"contact_face": "(001)", "contact_strains_percent": [2.1, 2.1], "area_angstrom2": 38.0, "formula": "C114Ni37Si20", "electron_barrier_eV": 4.7, "hole_barrier_eV": 0.6, "interface_energy_J_per_m2": 4.23, "k_mesh": [6, 4, 1], "largest_force_eV_per_angstrom": 0.258, "relaxation_settled": true, "thickest_mixed_layer_angstrom": 0.0, "contact_atoms": 57, "contact_atoms_over_3.6_angstrom_from_the_semiconductors": 41, "structure_from_the_learned_potential": {"lattice_angstrom": [[5.035, 0.0, 0.0], [0.0, 7.553, 0.0], [1.933, -0.632, 34.315]], "species": ["Ni", "Ni", "Ni", "Ni", "Si", "Si", "Ni", "Ni", "Ni", "Ni", "Si", "Si", "C", "C", "C", "C", "C", "C", "C", "C", "C", "C", "C", "C", "C", "C", "C", "C", "C", "C", "C", "C", "C", "C", "C", "C", "C", "C", "C", "C", "C", "C", "C", "C", "C", "C", "C", "C", "C", "C", "C", "C", "C", "C", "C", "C", "C", "C", "C", "C", "C", "C", "C", "C", "C", "C", "C", "C", "C", "C", "C", "C", "C", "C", "C", "C", "C", "C", "C", "C", "C", "C", "C", "C", "C", "C", "C", "C", "C", "C", "C", "C", "C", "C", "C", "C", "C", "C", "C", "C", "C", "C", "C", "C", "C", "C", "C", "C", "C", "C", "C", "C", "C", "C", "C", "C", "C", "C", "C", "C", "C", "C", "C", "C", "C", "C", "Ni", "Ni", "Si", "Si", "Ni", "Ni", "Ni", "Si", "Si", "Ni", "Ni", "Ni", "Ni", "Si", "Si", "Ni", "Ni", "Ni", "Ni", "Si", "Si", "Ni", "Ni", "Ni", "Ni", "Si", "Si", "Ni", "Ni", "Ni", "Ni", "Si", "Si", "Ni", "Ni", "Ni", "Ni", "Si", "Si", "Ni", "Ni", "Ni", "Ni", "Si", "Si"], "cartesian_positions_angstrom": [[4.406, 0.626, -12.053], [4.406, 4.415, -12.05], [1.893, 0.608, -11.398], [1.894, 4.434, -11.395], [3.083, 2.52, -10.856], [3.207, 6.297, -10.766], [0.294, 2.521, -10.606], [0.397, 6.3, -10.446], [3.808, 0.776, -9.503], [3.808, 4.261, -9.496], [1.281, 0.882, -9.264], [1.28, 4.16, -9.264], [3.763, 2.517, -8.158], [1.244, 2.525, -8.122], [3.76, 7.128, -7.909], [3.771, 5.473, -7.909], [1.249, 7.118, -7.892], [1.25, 5.475, -7.89], [5.013, 2.514, -7.258], [2.518, 2.526, -7.256], [5.016, 7.441, -7.081], [2.522, 5.154, -7.077], [5.019, 5.148, -7.075], [2.515, 7.444, -7.071], [2.522, 3.808, -6.294], [5.031, 1.235, -6.296], [5.036, 3.794, -6.298], [2.519, 1.244, -6.297], [2.518, 6.296, -6.094], [5.029, 6.296, -6.097], [1.26, 3.781, -5.381], [3.78, 3.773, -5.387], [3.776, 1.254, -5.387], [1.258, 1.256, -5.382], [3.773, 6.292, -5.256], [1.254, 6.291, -5.264], [3.775, 2.514, -4.48], [1.259, 2.518, -4.477], [3.776, 5.019, -4.437], [1.26, 0.005, -4.436], [1.261, 5.028, -4.43], [3.775, 0.011, -4.437], [2.518, 0.0, -3.561], [2.518, 2.518, -3.561], [2.518, 5.036, -3.561], [0.0, 0.0, -3.561], [0.0, 2.518, -3.561], [0.0, 5.036, -3.561], [2.518, 1.259, -2.67], [2.518, 3.777, -2.67], [2.518, 6.294, -2.67], [0.0, 1.259, -2.67], [0.0, 3.777, -2.67], [5.036, 6.294, -2.67], [3.777, 6.294, -1.78], [3.777, 1.259, -1.78], [3.777, 3.777, -1.78], [1.259, 6.294, -1.78], [1.259, 1.259, -1.78], [1.259, 3.777, -1.78], [3.777, 7.553, -0.89], [3.777, 2.518, -0.89], [3.777, 5.036, -0.89], [1.259, 7.553, -0.89], [1.259, 2.518, -0.89], [1.259, 5.036, -0.89], [0.0, 5.036, 0.0], [0.0, 0.0, 0.0], [0.0, 2.518, 0.0], [2.518, 5.036, 0.0], [2.518, 0.0, 0.0], [2.518, 2.518, 0.0], [0.0, 6.294, 0.89], [0.0, 1.259, 0.89], [0.0, 3.777, 0.89], [2.518, 6.294, 0.89], [2.518, 1.259, 0.89], [2.518, 3.777, 0.89], [1.259, 3.777, 1.78], [1.259, 6.294, 1.78], [1.259, 1.259, 1.78], [3.777, 3.777, 1.78], [3.777, 6.294, 1.78], [3.777, 1.259, 1.78], [1.259, 5.036, 2.67], [1.259, 7.553, 2.67], [1.259, 2.518, 2.67], [3.777, 5.036, 2.67], [3.777, 7.553, 2.67], [3.777, 2.518, 2.67], [2.518, 2.518, 3.561], [2.518, 5.036, 3.561], [2.518, 0.0, 3.561], [5.036, 2.518, 3.561], [5.036, 5.036, 3.561], [5.036, 0.0, 3.561], [2.525, 3.776, 4.44], [-0.012, 6.296, 4.455], [5.026, 3.777, 4.44], [2.51, 1.258, 4.449], [-0.006, 1.254, 4.453], [2.516, 6.297, 4.45], [1.261, 3.78, 5.286], [1.257, 1.271, 5.317], [1.255, 6.292, 5.314], [3.766, 6.307, 5.378], [3.765, 1.255, 5.37], [3.773, 3.776, 5.371], [1.259, 5.004, 6.158], [1.254, 2.559, 6.163], [1.256, 0.008, 6.164], [3.769, 5.059, 6.273], [3.765, 2.496, 6.272], [3.762, 0.005, 6.325], [0.06, 5.025, 7.103], [0.049, 2.528, 7.099], [2.449, 5.038, 7.142], [2.452, 2.527, 7.138], [0.077, 7.56, 7.139], [2.423, 7.563, 7.182], [0.42, 1.286, 7.927], [0.424, 6.276, 7.923], [2.061, 1.29, 7.974], [0.078, 3.774, 7.953], [2.066, 6.279, 7.974], [2.419, 3.78, 7.981], [3.77, 3.779, 9.368], [1.217, 3.779, 9.517], [4.977, 1.668, 9.711], [4.988, 5.888, 9.711], [2.512, 1.651, 9.908], [2.513, 5.908, 9.91], [0.823, 7.557, 10.999], [3.216, 7.555, 11.248], [2.653, 3.783, 11.353], [4.261, 2.017, 11.86], [4.261, 5.542, 11.859], [1.757, 1.881, 12.447], [1.758, 5.68, 12.449], [0.534, 3.78, 13.054], [0.438, 7.557, 13.194], [3.23, 3.779, 13.511], [3.178, 7.556, 13.512], [4.925, 1.915, 14.304], [4.928, 5.644, 14.303], [2.611, 1.901, 14.683], [2.615, 5.659, 14.687], [1.353, 3.78, 15.339], [1.354, 7.556, 15.352], [3.878, 3.779, 15.946], [3.88, 7.554, 15.928], [0.109, 1.891, 16.582], [0.105, 5.666, 16.582], [2.408, 1.888, 16.944], [2.405, 5.667, 16.95], [0.693, 3.78, 17.789], [0.692, 7.552, 17.789], [2.996, 3.78, 18.144], [3.003, 7.552, 18.137], [4.251, 1.89, 18.782], [4.263, 5.664, 18.794], [1.733, 1.888, 19.37], [1.744, 5.665, 19.399], [0.484, 3.788, 20.055], [0.482, 7.542, 20.054], [3.214, 3.793, 20.422], [3.213, 7.536, 20.419], [4.903, 1.888, 21.206], [4.897, 5.665, 21.262], [2.592, 1.888, 21.528], [2.581, 5.665, 21.631]]}, "structure_relaxed_in_r2scan": {"lattice_angstrom": [[5.035, 0.0, 0.0], [0.0, 7.553, 0.0], [2.012, -0.62, 34.259]], "species": ["Ni", "Ni", "Ni", "Ni", "Si", "Si", "Ni", "Ni", "Ni", "Ni", "Si", "Si", "C", "C", "C", "C", "C", "C", "C", "C", "C", "C", "C", "C", "C", "C", "C", "C", "C", "C", "C", "C", "C", "C", "C", "C", "C", "C", "C", "C", "C", "C", "C", "C", "C", "C", "C", "C", "C", "C", "C", "C", "C", "C", "C", "C", "C", "C", "C", "C", "C", "C", "C", "C", "C", "C", "C", "C", "C", "C", "C", "C", "C", "C", "C", "C", "C", "C", "C", "C", "C", "C", "C", "C", "C", "C", "C", "C", "C", "C", "C", "C", "C", "C", "C", "C", "C", "C", "C", "C", "C", "C", "C", "C", "C", "C", "C", "C", "C", "C", "C", "C", "C", "C", "C", "C", "C", "C", "C", "C", "C", "C", "C", "C", "C", "C", "Ni", "Ni", "Si", "Si", "Ni", "Ni", "Ni", "Si", "Si", "Ni", "Ni", "Ni", "Ni", "Si", "Si", "Ni", "Ni", "Ni", "Ni", "Si", "Si", "Ni", "Ni", "Ni", "Ni", "Si", "Si", "Ni", "Ni", "Ni", "Ni", "Si", "Si", "Ni", "Ni", "Ni", "Ni", "Si", "Si", "Ni", "Ni", "Ni", "Ni", "Si", "Si"], "cartesian_positions_angstrom": [[4.411, 0.615, -12.098], [4.411, 4.415, -12.101], [1.93, 0.595, -11.39], [1.928, 4.435, -11.392], [3.11, 2.516, -10.885], [3.275, 6.291, -10.766], [0.326, 2.515, -10.618], [0.456, 6.293, -10.387], [3.824, 0.791, -9.528], [3.823, 4.241, -9.532], [1.211, 0.87, -9.258], [1.214, 4.158, -9.259], [3.776, 2.511, -8.125], [1.244, 2.515, -8.118], [3.778, 7.135, -7.915], [3.778, 5.452, -7.92], [1.257, 7.119, -7.893], [1.259, 5.459, -7.895], [5.017, 2.517, -7.248], [2.525, 2.518, -7.263], [5.025, 7.439, -7.077], [2.531, 5.134, -7.086], [5.024, 5.138, -7.082], [2.528, 7.446, -7.083], [2.521, 3.796, -6.298], [5.029, 1.23, -6.3], [5.03, 3.8, -6.294], [2.527, 1.236, -6.304], [2.522, 6.289, -6.104], [5.028, 6.286, -6.095], [1.259, 3.775, -5.386], [3.776, 3.773, -5.381], [3.778, 1.252, -5.384], [1.26, 1.258, -5.394], [3.774, 6.293, -5.261], [1.259, 6.29, -5.264], [3.776, 2.511, -4.477], [1.26, 2.514, -4.482], [3.776, 5.022, -4.436], [1.259, 0.01, -4.442], [1.259, 5.021, -4.437], [3.776, 0.008, -4.434], [2.518, 0.0, -3.561], [2.518, 2.518, -3.561], [2.518, 5.036, -3.561], [0.0, 0.0, -3.561], [0.0, 2.518, -3.561], [0.0, 5.036, -3.561], [2.518, 1.259, -2.67], [2.518, 3.777, -2.67], [2.518, 6.294, -2.67], [0.0, 1.259, -2.67], [0.0, 3.777, -2.67], [5.036, 6.294, -2.67], [3.777, 6.294, -1.78], [3.777, 1.259, -1.78], [3.777, 3.777, -1.78], [1.259, 6.294, -1.78], [1.259, 1.259, -1.78], [1.259, 3.777, -1.78], [3.777, 7.553, -0.89], [3.777, 2.518, -0.89], [3.777, 5.036, -0.89], [1.259, 7.553, -0.89], [1.259, 2.518, -0.89], [1.259, 5.036, -0.89], [0.0, 5.036, 0.0], [0.0, 0.0, 0.0], [0.0, 2.518, 0.0], [2.518, 5.036, 0.0], [2.518, 0.0, 0.0], [2.518, 2.518, 0.0], [0.0, 6.294, 0.89], [0.0, 1.259, 0.89], [0.0, 3.777, 0.89], [2.518, 6.294, 0.89], [2.518, 1.259, 0.89], [2.518, 3.777, 0.89], [1.259, 3.777, 1.78], [1.259, 6.294, 1.78], [1.259, 1.259, 1.78], [3.777, 3.777, 1.78], [3.777, 6.294, 1.78], [3.777, 1.259, 1.78], [1.259, 5.036, 2.67], [1.259, 7.553, 2.67], [1.259, 2.518, 2.67], [3.777, 5.036, 2.67], [3.777, 7.553, 2.67], [3.777, 2.518, 2.67], [2.518, 2.518, 3.561], [2.518, 5.036, 3.561], [2.518, 0.0, 3.561], [5.036, 2.518, 3.561], [5.036, 5.036, 3.561], [5.036, 0.0, 3.561], [2.53, 3.777, 4.441], [-0.005, 6.298, 4.459], [5.029, 3.776, 4.443], [2.522, 1.255, 4.452], [-0.005, 1.255, 4.455], [2.523, 6.298, 4.455], [1.266, 3.78, 5.289], [1.263, 1.27, 5.316], [1.264, 6.294, 5.322], [3.771, 6.306, 5.387], [3.771, 1.253, 5.378], [3.776, 3.779, 5.368], [1.26, 5.004, 6.166], [1.261, 2.556, 6.164], [1.266, 0.008, 6.18], [3.769, 5.059, 6.272], [3.772, 2.496, 6.268], [3.771, 0.008, 6.336], [0.047, 5.028, 7.107], [0.048, 2.526, 7.102], [2.461, 5.032, 7.139], [2.464, 2.52, 7.134], [0.074, 7.557, 7.151], [2.442, 7.553, 7.207], [0.412, 1.28, 7.932], [0.414, 6.279, 7.928], [2.079, 1.287, 7.988], [0.044, 3.775, 7.947], [2.081, 6.268, 7.992], [2.472, 3.774, 7.961], [3.771, 3.778, 9.415], [1.245, 3.778, 9.462], [4.956, 1.684, 9.699], [4.963, 5.871, 9.698], [2.487, 1.673, 9.936], [2.486, 5.884, 9.938], [0.83, 7.555, 10.976], [3.225, 7.557, 11.19], [2.611, 3.782, 11.352], [4.29, 1.999, 11.857], [4.29, 5.564, 11.856], [1.783, 1.88, 12.505], [1.784, 5.684, 12.51], [0.537, 3.782, 13.055], [0.475, 7.559, 13.167], [3.271, 3.783, 13.494], [3.238, 7.558, 13.47], [4.976, 1.909, 14.314], [4.976, 5.656, 14.313], [2.697, 1.896, 14.674], [2.7, 5.668, 14.681], [1.414, 3.784, 15.305], [1.418, 7.558, 15.312], [3.93, 3.783, 15.967], [3.926, 7.559, 15.95], [0.178, 1.894, 16.56], [0.175, 5.671, 16.561], [2.44, 1.891, 16.912], [2.439, 5.675, 16.923], [0.736, 3.784, 17.775], [0.736, 7.558, 17.774], [3.0, 3.786, 18.116], [3.004, 7.557, 18.116], [4.274, 1.894, 18.707], [4.287, 5.671, 18.72], [1.753, 1.893, 19.364], [1.762, 5.673, 19.409], [0.478, 3.796, 20.017], [0.476, 7.546, 20.016], [3.247, 3.807, 20.362], [3.246, 7.536, 20.364], [4.941, 1.894, 21.152], [4.939, 5.673, 21.222], [2.67, 1.895, 21.485], [2.679, 5.671, 21.637]]}}, {"contact_face": "(011)", "contact_strains_percent": [2.1, -4.7], "area_angstrom2": 38.0, "formula": "C120Ni36Si16", "electron_barrier_eV": 4.57, "hole_barrier_eV": 0.72, "interface_energy_J_per_m2": 4.15, "k_mesh": [6, 4, 1], "largest_force_eV_per_angstrom": 0.171, "relaxation_settled": true, "thickest_mixed_layer_angstrom": 0.0, "contact_atoms": 52, "contact_atoms_over_3.6_angstrom_from_the_semiconductors": 34, "structure_from_the_learned_potential": {"lattice_angstrom": [[5.035, 0.0, 0.0], [0.0, 7.553, 0.0], [-0.85, -3.177, 33.116]], "species": ["Ni", "Si", "Si", "Ni", "Ni", "Si", "Ni", "Si", "Ni", "Ni", "Ni", "Ni", "C", "C", "C", "C", "C", "C", "C", "C", "C", "C", "C", "C", "C", "C", "C", "C", "C", "C", "C", "C", "C", "C", "C", "C", "C", "C", "C", "C", "C", "C", "C", "C", "C", "C", "C", "C", "C", "C", "C", "C", "C", "C", "C", "C", "C", "C", "C", "C", "C", "C", "C", "C", "C", "C", "C", "C", "C", "C", "C", "C", "C", "C", "C", "C", "C", "C", "C", "C", "C", "C", "C", "C", "C", "C", "C", "C", "C", "C", "C", "C", "C", "C", "C", "C", "C", "C", "C", "C", "C", "C", "C", "C", "C", "C", "C", "C", "C", "C", "C", "C", "C", "C", "C", "C", "C", "C", "C", "C", "C", "C", "C", "C", "C", "C", "C", "C", "C", "C", "C", "C", "Ni", "Ni", "Ni", "Ni", "Si", "Ni", "Si", "Ni", "Ni", "Si", "Si", "Ni", "Ni", "Ni", "Ni", "Ni", "Ni", "Ni", "Si", "Si", "Si", "Si", "Ni", "Ni", "Ni", "Ni", "Ni", "Ni", "Ni", "Ni", "Si", "Si", "Si", "Si", "Ni", "Ni", "Ni", "Ni", "Ni", "Ni"], "cartesian_positions_angstrom": [[3.506, 5.485, -12.413], [0.886, 5.387, -12.466], [1.11, 2.011, -12.443], [3.78, 2.225, -12.386], [1.437, 7.446, -11.82], [3.726, 0.036, -11.645], [1.286, 3.749, -10.812], [3.573, 3.804, -10.645], [5.013, 6.112, -10.375], [0.014, 1.409, -10.381], [2.524, 1.495, -10.289], [2.518, 6.044, -10.232], [1.209, 1.259, -8.892], [1.201, 6.274, -8.889], [3.834, 1.267, -8.883], [3.834, 6.265, -8.862], [0.817, 3.771, -8.854], [4.21, 3.764, -8.824], [1.243, 7.542, -8.059], [3.793, -0.005, -8.049], [1.207, 2.516, -8.037], [1.204, 5.026, -8.032], [3.833, 2.498, -8.015], [3.842, 5.026, -8.008], [2.514, 2.543, -7.167], [2.521, 4.997, -7.165], [2.516, 7.541, -7.153], [5.04, 7.55, -7.114], [0.007, 5.063, -7.058], [0.004, 2.482, -7.068], [2.518, 6.282, -6.26], [2.514, 1.254, -6.268], [2.515, 3.77, -6.247], [0.001, 1.241, -6.214], [0.002, 6.303, -6.206], [-0.002, 3.77, -6.207], [3.766, 1.253, -5.346], [1.266, 1.26, -5.339], [1.263, 3.774, -5.337], [1.271, 6.298, -5.344], [3.768, 6.289, -5.344], [3.768, 3.78, -5.331], [3.774, 2.513, -4.452], [3.766, -0.004, -4.456], [1.263, 5.036, -4.454], [1.268, 7.549, -4.451], [1.263, 2.521, -4.445], [3.772, 5.037, -4.445], [2.518, 0.0, -3.561], [2.518, 2.518, -3.561], [2.518, 5.036, -3.561], [0.0, 0.0, -3.561], [0.0, 2.518, -3.561], [0.0, 5.036, -3.561], [2.518, 1.259, -2.67], [2.518, 3.777, -2.67], [2.518, 6.294, -2.67], [0.0, 1.259, -2.67], [0.0, 3.777, -2.67], [5.036, 6.294, -2.67], [3.777, 6.294, -1.78], [3.777, 1.259, -1.78], [3.777, 3.777, -1.78], [1.259, 6.294, -1.78], [1.259, 1.259, -1.78], [1.259, 3.777, -1.78], [3.777, 7.553, -0.89], [3.777, 2.518, -0.89], [3.777, 5.036, -0.89], [1.259, 7.553, -0.89], [1.259, 2.518, -0.89], [1.259, 5.036, -0.89], [0.0, 5.036, 0.0], [0.0, 0.0, 0.0], [0.0, 2.518, 0.0], [2.518, 5.036, 0.0], [2.518, 0.0, 0.0], [2.518, 2.518, 0.0], [0.0, 6.294, 0.89], [0.0, 1.259, 0.89], [0.0, 3.777, 0.89], [2.518, 6.294, 0.89], [2.518, 1.259, 0.89], [2.518, 3.777, 0.89], [1.259, 3.777, 1.78], [1.259, 6.294, 1.78], [1.259, 1.259, 1.78], [3.777, 3.777, 1.78], [3.777, 6.294, 1.78], [3.777, 1.259, 1.78], [1.259, 5.036, 2.67], [1.259, 7.553, 2.67], [1.259, 2.518, 2.67], [3.777, 5.036, 2.67], [3.777, 7.553, 2.67], [3.777, 2.518, 2.67], [2.518, 2.518, 3.561], [2.518, 5.036, 3.561], [2.518, 0.0, 3.561], [5.036, 2.518, 3.561], [5.036, 5.036, 3.561], [5.036, 0.0, 3.561], [2.512, 1.26, 4.448], [-0.005, 1.258, 4.448], [0.002, 3.778, 4.452], [2.509, 6.292, 4.45], [2.508, 3.78, 4.451], [5.033, 6.288, 4.451], [3.77, 1.263, 5.322], [3.77, 3.786, 5.322], [3.769, 6.28, 5.319], [1.256, 1.258, 5.352], [1.257, 3.778, 5.372], [1.256, 6.303, 5.366], [3.76, 7.523, 6.167], [3.769, 2.553, 6.176], [3.77, 5.037, 6.226], [1.258, 5.04, 6.261], [1.25, 2.487, 6.269], [1.245, 0.032, 6.269], [4.961, 7.552, 7.112], [4.97, 2.513, 7.122], [2.56, 0.011, 7.131], [2.564, 2.528, 7.131], [5.019, 5.029, 7.159], [2.526, 5.046, 7.166], [4.584, 1.255, 7.943], [2.942, 1.267, 7.954], [4.968, 6.314, 7.974], [4.974, 3.75, 7.988], [2.573, 6.316, 7.994], [2.56, 3.775, 8.0], [1.253, 6.536, 9.343], [1.248, 3.524, 9.398], [3.758, 3.606, 9.49], [3.794, 6.473, 9.49], [0.195, 1.214, 9.753], [2.482, 1.274, 9.92], [0.051, 4.984, 10.745], [2.34, 5.127, 10.925], [5.034, 2.796, 11.492], [2.669, 3.01, 11.551], [2.89, 7.189, 11.575], [0.272, 7.085, 11.528], [1.637, 1.323, 12.611], [3.875, 5.133, 12.735], [1.25, 4.683, 12.991], [4.112, 1.008, 13.031], [2.346, 6.845, 13.806], [3.068, 3.086, 13.814], [0.058, 6.627, 13.899], [0.346, 2.804, 13.894], [2.539, 4.93, 14.952], [2.877, 1.154, 14.946], [0.612, 0.89, 15.075], [4.844, 4.662, 15.069], [1.616, 3.032, 15.956], [3.827, 6.824, 15.955], [1.311, 6.37, 16.266], [4.134, 2.574, 16.27], [2.314, 0.957, 17.148], [3.121, 4.736, 17.158], [0.05, 0.692, 17.275], [0.394, 4.471, 17.272], [2.583, 6.598, 18.328], [2.867, 2.772, 18.326], [0.58, 2.554, 18.417], [4.896, 6.314, 18.411], [1.68, 4.718, 19.232], [3.848, 0.839, 19.191], [1.287, 0.523, 19.615], [4.09, 4.263, 19.487]]}, "structure_relaxed_in_r2scan": {"lattice_angstrom": [[5.035, 0.0, 0.0], [0.0, 7.553, 0.0], [-0.758, -3.228, 33.032]], "species": ["Ni", "Si", "Si", "Ni", "Ni", "Si", "Ni", "Si", "Ni", "Ni", "Ni", "Ni", "C", "C", "C", "C", "C", "C", "C", "C", "C", "C", "C", "C", "C", "C", "C", "C", "C", "C", "C", "C", "C", "C", "C", "C", "C", "C", "C", "C", "C", "C", "C", "C", "C", "C", "C", "C", "C", "C", "C", "C", "C", "C", "C", "C", "C", "C", "C", "C", "C", "C", "C", "C", "C", "C", "C", "C", "C", "C", "C", "C", "C", "C", "C", "C", "C", "C", "C", "C", "C", "C", "C", "C", "C", "C", "C", "C", "C", "C", "C", "C", "C", "C", "C", "C", "C", "C", "C", "C", "C", "C", "C", "C", "C", "C", "C", "C", "C", "C", "C", "C", "C", "C", "C", "C", "C", "C", "C", "C", "C", "C", "C", "C", "C", "C", "C", "C", "C", "C", "C", "C", "Ni", "Ni", "Ni", "Ni", "Si", "Ni", "Si", "Ni", "Ni", "Si", "Si", "Ni", "Ni", "Ni", "Ni", "Ni", "Ni", "Ni", "Si", "Si", "Si", "Si", "Ni", "Ni", "Ni", "Ni", "Ni", "Ni", "Ni", "Ni", "Si", "Si", "Si", "Si", "Ni", "Ni", "Ni", "Ni", "Ni", "Ni"], "cartesian_positions_angstrom": [[3.416, 5.536, -12.418], [0.862, 5.412, -12.447], [1.127, 2.007, -12.394], [3.808, 2.21, -12.419], [1.412, 7.454, -11.725], [3.731, 0.053, -11.561], [1.307, 3.784, -10.813], [3.598, 3.802, -10.656], [4.99, 6.039, -10.379], [0.004, 1.493, -10.369], [2.531, 1.56, -10.296], [2.511, 6.011, -10.226], [1.228, 1.271, -8.885], [1.211, 6.28, -8.876], [3.808, 1.282, -8.868], [3.8, 6.274, -8.855], [0.829, 3.778, -8.848], [4.207, 3.778, -8.824], [1.244, 7.553, -8.06], [3.783, 0.003, -8.052], [1.213, 2.518, -8.028], [1.206, 5.036, -8.021], [3.824, 2.517, -8.009], [3.826, 5.037, -8.002], [2.513, 2.548, -7.157], [2.513, 5.004, -7.154], [2.513, 7.556, -7.145], [5.035, 7.558, -7.117], [0.001, 5.062, -7.062], [0.003, 2.492, -7.068], [2.515, 6.289, -6.26], [2.516, 1.267, -6.257], [2.515, 3.776, -6.241], [-0.001, 1.25, -6.214], [0.0, 6.307, -6.214], [0.001, 3.777, -6.203], [3.769, 1.256, -5.342], [1.263, 1.254, -5.342], [1.262, 3.778, -5.334], [1.264, 6.302, -5.343], [3.769, 6.3, -5.345], [3.771, 3.777, -5.335], [3.773, 2.517, -4.45], [3.768, 0.0, -4.45], [1.262, 5.041, -4.45], [1.268, 7.554, -4.449], [1.263, 2.516, -4.451], [3.774, 5.04, -4.452], [2.518, 0.0, -3.561], [2.518, 2.518, -3.561], [2.518, 5.036, -3.561], [0.0, 0.0, -3.561], [0.0, 2.518, -3.561], [0.0, 5.036, -3.561], [2.518, 1.259, -2.67], [2.518, 3.777, -2.67], [2.518, 6.294, -2.67], [0.0, 1.259, -2.67], [0.0, 3.777, -2.67], [5.036, 6.294, -2.67], [3.777, 6.294, -1.78], [3.777, 1.259, -1.78], [3.777, 3.777, -1.78], [1.259, 6.294, -1.78], [1.259, 1.259, -1.78], [1.259, 3.777, -1.78], [3.777, 7.553, -0.89], [3.777, 2.518, -0.89], [3.777, 5.036, -0.89], [1.259, 7.553, -0.89], [1.259, 2.518, -0.89], [1.259, 5.036, -0.89], [0.0, 5.036, 0.0], [0.0, 0.0, 0.0], [0.0, 2.518, 0.0], [2.518, 5.036, 0.0], [2.518, 0.0, 0.0], [2.518, 2.518, 0.0], [0.0, 6.294, 0.89], [0.0, 1.259, 0.89], [0.0, 3.777, 0.89], [2.518, 6.294, 0.89], [2.518, 1.259, 0.89], [2.518, 3.777, 0.89], [1.259, 3.777, 1.78], [1.259, 6.294, 1.78], [1.259, 1.259, 1.78], [3.777, 3.777, 1.78], [3.777, 6.294, 1.78], [3.777, 1.259, 1.78], [1.259, 5.036, 2.67], [1.259, 7.553, 2.67], [1.259, 2.518, 2.67], [3.777, 5.036, 2.67], [3.777, 7.553, 2.67], [3.777, 2.518, 2.67], [2.518, 2.518, 3.561], [2.518, 5.036, 3.561], [2.518, 0.0, 3.561], [5.036, 2.518, 3.561], [5.036, 5.036, 3.561], [5.036, 0.0, 3.561], [2.514, 1.259, 4.447], [0.003, 1.259, 4.448], [0.004, 3.78, 4.452], [2.512, 6.29, 4.451], [2.514, 3.78, 4.451], [5.042, 6.291, 4.452], [3.774, 1.26, 5.316], [3.775, 3.787, 5.326], [3.776, 6.281, 5.32], [1.26, 1.263, 5.354], [1.26, 3.772, 5.366], [1.26, 6.296, 5.369], [3.777, 7.524, 6.169], [3.77, 2.546, 6.178], [3.777, 5.036, 6.228], [1.264, 5.032, 6.259], [1.256, 2.491, 6.27], [1.263, 0.031, 6.262], [4.986, 7.556, 7.112], [4.98, 2.519, 7.122], [2.572, -0.002, 7.13], [2.562, 2.518, 7.137], [5.029, 5.033, 7.165], [2.533, 5.032, 7.171], [4.599, 1.258, 7.936], [2.942, 1.258, 7.958], [5.008, 6.316, 7.964], [5.001, 3.754, 7.98], [2.563, 6.307, 7.985], [2.544, 3.762, 7.997], [1.262, 6.578, 9.337], [1.242, 3.475, 9.409], [3.768, 3.543, 9.479], [3.818, 6.548, 9.489], [0.176, 1.233, 9.766], [2.468, 1.253, 9.923], [0.041, 4.983, 10.673], [2.36, 5.133, 10.834], [4.998, 2.825, 11.528], [2.645, 3.028, 11.505], [2.905, 7.176, 11.557], [0.351, 7.053, 11.53], [1.671, 1.337, 12.589], [3.882, 5.166, 12.683], [1.282, 4.672, 12.93], [4.156, 0.947, 13.025], [2.364, 6.84, 13.775], [3.14, 3.084, 13.746], [0.114, 6.592, 13.89], [0.38, 2.793, 13.876], [2.604, 4.93, 14.885], [2.89, 1.168, 14.896], [0.659, 0.874, 15.043], [4.877, 4.644, 15.039], [1.668, 3.065, 15.891], [3.853, 6.847, 15.902], [1.337, 6.299, 16.252], [4.187, 2.518, 16.241], [2.346, 0.938, 17.099], [3.164, 4.72, 17.104], [0.115, 0.643, 17.246], [0.4, 4.434, 17.258], [2.626, 6.572, 18.265], [2.892, 2.772, 18.253], [0.642, 2.523, 18.366], [4.9, 6.28, 18.399], [1.725, 4.692, 19.211], [3.885, 0.865, 19.116], [1.336, 0.473, 19.554], [4.161, 4.196, 19.462]]}}], "notes_on_the_results": {"notes": ["the search could add or remove atoms at the chemical potentials given, as if from a reservoir, and the interface energy includes what that gained; had the two crystals been their only source, with pure elements left over, the same cells would give 4.49 J/m², or less if those elements reacted in turn"]}, "run_times": ["structure search with the learned potential PET-MAD, 3 runs (171 to 227 atoms): 1,317 to 1,820 s each on 16 vCPUs (AMD EPYC, Intel Xeon).", "r²SCAN relaxation in our DFT code, 3 runs (171 to 227 atoms): 262 to 503 s each on 16 vCPUs (AMD EPYC).", "r²SCAN single point in our DFT code (227 atoms): 716 s on 16 vCPUs (AMD EPYC).", "r²SCAN single point in our DFT code, 2 runs (171 to 172 atoms): 114 to 192 s each on 16 vCPUs (AMD EPYC)."]}